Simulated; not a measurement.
{"formula": "Ba2Zn3Al4Ge", "space_group": "P-4m2", "property": "optical response and colour of a metal", "method": {"name": "r²SCAN", "program": "dft", "known_error": "In our tests on 21 metals, its reflectance near 633 nm missed the measured one by 4 percentage points in the median, but by 19 to 28 in copper, TiN and AuAl₂, and in an earlier test by 38 in VN."}, "notes": ["The spectrum is that of independent particles, without local fields or spin–orbit coupling. The free electrons' damping isn't calculated, but taken as 0.1 eV. The transitions between bands are smeared by 0.1 eV, and their lifetimes, which would smooth peaks and dips, are left out.", "A reflectance is a flat surface's at normal incidence, and the colour is that of its mirror reflection in daylight. They and ε are means over polarisations. The film is free-standing and has that mean ε, and the sunlight is AM1.5G. The sphere is far smaller than the wavelength, and a value for a range is a mean over photon energy.", "The lowest plasmon is taken as the first energy at which ε₁ rises through zero with an ε₂ under 2, or under 5 if that zero is sharp. The strongest peak of energy loss can lie far higher. Over 8 eV ε₁ often grazes zero, so the plasmon can be many eV wide, and another zero could have counted. Its energy hasn't been tested against measurement."], "values": {"unscreened_plasma_energy_of_free_electrons_eV": 3.76, "least_unscreened_plasma_energy_over_polarisations_eV": 2.51, "polarisation_of_plasmon_and_onset": "across c", "lowest_plasmon_eV": 11.58, "interband_onset_eV": null, "reflectance_percent": {"450 nm": 57, "550 nm": 54, "633 nm": 57, "650 nm": 57}, "permittivity_at_633_nm": {"ε1": -2.3, "ε2": 23}, "interband_ε2": {"0.5 eV": 83, "0.75 eV": 50, "1 eV": 27, "1.25 eV": 17, "1.5 eV": 19, "2 eV": 22, "3 eV": 16, "5 eV": 5.5}, "plasmonic_quality_−ε1/ε2_at_633_nm": 0.1, "colour_CIELAB": {"L*": 79, "a*": 2, "b*": -2, "C*": 3}, "sunlight_absorbed_by_an_opaque_piece_percent": 40, "daylight_through_a_10_nm_film_percent": 22, "width_of_hyperbolic_range_eV": 0.0, "absorption_of_a_small_sphere_in_water_um2_per_um3": {"400 to 700 nm": 13, "700 to 1350 nm": 6.2}, "mean_interband_ε2_from_800_to_2500_nm": 35}, "structure": {"cell": {"a": 4.488, "c": 11.119}, "sites": [["Ba", "2g", 0, 0.5, 0.2448], ["Zn", "1a", 0, 0, 0], ["Zn", "2g", 0, 0.5, 0.6314], ["Al", "1c", 0.5, 0.5, 0.5], ["Al", "1d", 0, 0, 0.5], ["Al", "2g", 0, 0.5, 0.8729], ["Ge", "1b", 0.5, 0.5, 0]], "relaxed_in": "r²SCAN", "starting_structure": "a calculated one from the Alexandria database"}, "ground_state": {"method": "r²SCAN", "program": "dft", "energy_above_hull_meV_per_atom": 49, "magnetic_order": "none"}, "notes_on_the_results": {"notes": ["The free electrons' plasma energy is 3.76 eV (4.3 across c and 2.5 along c). The plasmon is given for light polarised across c, where the crystal conducts best. That polarisation's ε₁ first rises through zero at 1.43 eV, but with an ε₂ of 18 that is too damped to count as a plasmon. The lowest zero that is sharp, or has little loss, is the plasmon at 11.58 eV.", "Up to 8 eV, the mean ε₂ of the transitions between bands has a local peak of 24 at 1.8 eV. For light polarised across c, the ε₂ of the transitions between bands is already over 1 at 0.3 eV, the lowest energy that is looked at, so no onset is given. A clear window, in which it stays under 1 just above the plasmon, is looked for only where the plasmon lies under 5 eV.", "At 633 nm, by axis, ε is −4.6 + 26i across c and 2.3 + 17i along c. Depending on the polarisation, it reflects 61% across c and 49% along c, a contrast of 12 points.", "Between 0.5 and 5 eV, a small sphere of it in water absorbs with its most prominent peak at 1.40 eV, where its cross-section for each volume is 8.2 μm² per μm³ and ε is −1.3 + 18i for the polarisation that absorbs most. By 5 eV that cross-section has risen further, to 95. The sphere's plasmon needs ε₁ near −3.5 and a small ε₂.", "From 1.81 eV to 2.93 eV, ε₁ is negative for one polarisation and positive for another, and that is the widest of several such stretches. But to count as hyperbolic it has to be larger in size than ε₂ in both, and no such range is 0.05 eV wide. Within that stretch it comes nearest at 2.16 eV, where ε is −4.0 + 21i across c and 2.9 + 16i along c."]}, "run_times": {"this_property": ["r²SCAN single point with independent-particle optics (10 atoms, 256 k-points, 128-point k-mesh for the optics, 116 bands, k·p interpolation between the k-points): 78 s on 4 vCPUs (AMD EPYC)."]}}